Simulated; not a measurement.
{"formula": "K3CdH5", "space_group": "I4/mcm", "property": "orbital make-up of the electronic states", "method": {"name": "r²SCAN, with Löwdin's projections of the states", "program": "our DFT code", "known_error": "In our tests on 61 crystals, our DFT code and VASP agreed within 0.05 eV on a centre and 1 point on a share nine times in ten, but another choice of orbitals often changes a share by 10 to 60% of itself, and typically moves a centre by 0.1 eV, or by 0.3 for an early metal's d and 0.7 for a metal's p."}, "notes": ["Our DFT code projects the states on free atoms' orbitals, made orthogonal by Löwdin's method, and our own script averages over energy, so counts and shares are approximate.", "A shell's centre is the mean energy of the middle 80% of its filled states, over all its element's atoms, and its marks are the means around their 10% and 90% points. Its count includes its share of the bonds, so a formally empty shell has one too.", "In our tests against measurement (in arXiv:1505.05245 and arXiv:2007.11150), r²SCAN put the d states of Zn and Cd 1.6 to 3.2 eV too high.", "Energies are from the valence-band top, and states are counted down to −12 eV, or −17 for K 3p and Cd 4d. A shell may have gaps between its marks, so its centre is a mean and needn't be a level. Weight in a distant band can pull a mark far out, and the centre too.", "The shares of the highest filled and the lowest empty state are means over any states that are degenerate with them. Those within 0.3 eV can differ, since a flatter band nearby can outweigh that state.", "The remaining notes are on the crystal's structure and ground state.", "The gap in r²SCAN is typically 20 to 30% too narrow, by our tests."], "caution": "Some of these results are doubtful; see the notes after them.", "structure": {"cell": {"a": 7.592, "c": 11.686}, "sites": [["K", "4a", 0, 0, 0.25], ["K", "8h", 0.1798, 0.6798, 0], ["Cd", "4b", 0, 0.5, 0.25], ["H", "4c", 0, 0, 0], ["H", "16l", 0.1345, 0.6345, 0.3449]], "relaxed_in": "r²SCAN", "starting_structure": "a calculated one from the Alexandria database"}, "values": {"filled_shells": {"K 3p": {"electrons_per_atom": 6.0, "centre_eV": -13.18, "lower_mark_eV": -13.4, "upper_mark_eV": -13.0}, "Cd 4d": {"electrons_per_atom": 9.9, "centre_eV": -7.38, "lower_mark_eV": -7.6, "upper_mark_eV": -6.9}, "H 1s": {"electrons_per_atom": 1.6, "centre_eV": -1.38, "lower_mark_eV": -4.9, "upper_mark_eV": -0.2}}, "shares_within_0.3_eV_of_the_valence_band_top_percent": {"H 1s": 87, "Cd 4d": 1, "the rest": 13}, "shares_within_0.3_eV_of_the_conduction_band_bottom_percent": {"H 1s": 5, "the rest": 95}, "shares_of_the_highest_filled_state_percent": {"H 1s": 95, "the rest": 5}, "shares_of_the_lowest_empty_state_percent": {"H 1s": 2, "the rest": 98}}, "ground_state": {"method": "r²SCAN", "program": "our DFT code", "energy_above_hull_meV_per_atom": 0, "magnetic_order": "none"}, "notes_on_the_results": {"notes": ["The highest energy at which K 3p holds most of the states is −12.94 eV, and the next band begins 5.35 eV above that.", "The rest of the states lies in shells that aren't named, such as most elements' outer s, or in no orbital, as between the atoms. At the conduction-band bottom it is so large that the named shells are a poor description. Most metals' empty p shells aren't projected on, so their neighbours' counts and shares take in part of that weight."]}, "run_times": {"this_property": ["Our DFT code, r²SCAN single point with density of states (18 atoms, 5×5×5 k-mesh, 10×10×10 k-mesh for the density of states): 11 s on 16 vCPUs (AMD EPYC)."]}}